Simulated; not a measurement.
{"formula": "Ti4Nb2Zn3C3", "space_group": "C2/c", "property": "plasma frequency and Fermi velocity", "method": {"name": "r²SCAN", "program": "The DFT code and BoltzTraP2 26.3.1", "known_error": "In our tests on 28 metals, its plasma frequencies missed the measured ones by 13% in the median and were mostly too high, most of all in the magnets Fe and FeSn, at 1.7 and 2.6 times the measured."}, "notes": ["BoltzTraP2 interpolated the bands from 1469 irreducible k-points. The sums over the Fermi surface are at 300 K, without spin–orbit coupling. The plasma frequency is Drude's, unscreened. All electrons are taken to have one mean free path λ, which isn't calculated. Correlations that make electrons heavier are left out."], "structure": {"cell": {"a": 9.203, "b": 5.314, "c": 13.859, "beta": 102.93}, "sites": [["Ti", "8f", 0.1112, 0.0846, 0.0826], ["Ti", "8f", 0.2227, 0.0827, 0.4174], ["Nb", "8f", 0.0512, 0.4168, 0.9049], ["Zn", "4e", 0, 1.0148, 0.25], ["Zn", "8f", 0.2137, 0.3698, 0.249], ["C", "4c", 0.25, 0.25, 0], ["C", "8f", 0.0826, 0.252, 0.5001]], "relaxed_in": "r²SCAN", "starting_structure": "a calculated one from the Open Quantum Materials Database"}, "values": {"plasma_frequency_eV": 2.33, "rms_fermi_velocity_1e5_m_per_s": 2.53, "resistivity_times_mean_free_path_1e-16_ohm_m2": 24.8, "lowest_plasma_frequency_eV": 1.94, "highest_plasma_frequency_eV": 2.53, "resistivity_times_mean_free_path_along_best_axis_1e-16_ohm_m2": 21.1, "resistivity_times_mean_free_path_along_worst_axis_1e-16_ohm_m2": 33.0}, "ground_state": {"method": "r²SCAN", "program": "dft", "energy_above_hull_meV_per_atom": 65, "magnetic_order": "none"}, "notes_on_the_results": {"notes": ["The plasma frequency is 2.53 eV at 8° from a, 2.46 along b and 1.94 at 8° from the normal to the ab plane, with a root mean square of 2.33. On their own k-mesh, these sums have 0.44 states per eV and atom at the Fermi level.", "The resistivity times λ is 21.1 × 10⁻¹⁶ Ω m² at 11° from a, 23.3 along b and 33.0 at 11° from the normal to the ab plane, with a harmonic mean of 24.8."]}, "run_times": {"this_property": ["r²SCAN single point with band energies, 8 runs (24 atoms, 160 k-points): from 26 s (bands at 70 k-points) to 3.9 min (bands at 735 k-points) on 16 vCPUs, summing to 14 min.", "BoltzTraP2, band interpolation and Boltzmann transport, 4 runs (24 atoms): from 2 s (9 bands, 70 irreducible k-points) to 9 s (9 bands, 1,469 irreducible k-points) on 4 vCPUs (Intel Xeon), summing to 21 s.", "Together these used 3.7 vCPU-hours."]}}